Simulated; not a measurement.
{"formula": "Sc2VO5", "space_group": "Pna2_1", "property": "surface energy and band edges", "of": {"face": "(0 1 0)", "termination": "O, with O at 0.74 Å beneath it as cut"}, "method": {"name": "r²SCAN+U (U = 1 eV on V) on a slab", "program": "dft"}, "notes": ["The cut isn't flat, but goes round some atoms.", "The cut breaks 16.6 Sc–O (2.18 to 2.19 Å) and 8.3 V–O (2.24 Å) bonds per nm², for the two new faces together.", "In the slab, the orbitals that have a U started from the crystal's own filling. The free atoms were slightly shaken. The outer ions' other fillings weren't searched, and one may lie lower.", "The slab is bare and stoichiometric. A learned potential (PET-OMat) chose its cut and starting positions, from which r²SCAN+U relaxed it.", "The remaining notes are on the crystal's structure and ground state.", "r²SCAN+U can choose the wrong magnetic order, or give one to a crystal that really has none.", "A U can give moments to a compound with one d electron that really has none, as it does the metal SrVO₃, and VO₂, whose ions really pair.", "With a U, an order of the d orbitals can distort a crystal far more than it really does."], "caution": "Some of these results are doubtful; see the notes after them.", "structure": {"cell": {"a": 7.054, "b": 14.578, "c": 3.425}, "sites": [["Sc", "4a", 0.0763, 0.0923, 0], ["Sc", "4a", 0.1493, 0.7333, 0.002], ["V", "4a", 0.1242, 0.4265, 0.0249], ["O", "4a", 0.0767, 0.4545, 0.5065], ["O", "4a", 0.0828, 0.1839, 0.4992], ["O", "4a", 0.1115, 0.6523, 0.5008], ["O", "4a", 0.1462, 0.0051, 0.5019], ["O", "4a", 0.2116, 0.8309, 0.4975]], "relaxed_in": "r²SCAN+U (U = 1 eV on V)", "starting_structure": "a calculated one from the Alexandria database", "slab": {"atoms": 32, "thickness_A": 14.6, "surface_cell": {"a": 3.43, "b": 7.05, "gamma": 90.0}}}, "values": {"surface_energy_J_per_m2": null, "ionisation_energy_eV": null, "electron_affinity_eV": null}, "ground_state": {"method": "r²SCAN+U", "program": "dft", "energy_above_hull_meV_per_atom": 32, "magnetic_order": "ferromagnetic", "kind_of_order_is_decided_in_this_method": false}, "notes_on_the_results": {"notes": ["The slab, or the cell that it's set against, may not have kept the crystal's state of spins and orbitals. So its figures are unreliable, and none is given as a value.", "The remaining notes are on the crystal's structure and ground state.", "The crystal's relaxation began in space group Pnma with 32 atoms in the primitive cell, and didn't keep that symmetry.", "Another structure of this formula, one from the Materials Project in space group C2, lies 29 meV per atom below the crystal.", "The magnetic order is undecided, since the lowest states are too close to rank with confidence."], "on_the_method": {"known_error": "None applies, since it gives no value."}}, "run_times": {"this_property": ["The learned potential PET-OMat, first guess at the structure, which DFT may not use (32 atoms): 13 s on 4 vCPUs (AMD EPYC).", "The learned potential PET-OMat, screening and relaxations of candidate slabs, 4 runs: from 1.9 min (at most 96 atoms, 1 face) to 11 min (at most 200 atoms, 8 faces) on 16 vCPUs (AMD EPYC), summing to 20 min.", "r²SCAN+U relaxation in a fixed cell, 6 runs (spin-polarised): from 1.8 min (32 atoms, 108 k-points, 7 steps) to 11 min (96 atoms, 14 k-points, cell with vacuum, 8 steps) on 16 vCPUs (AMD EPYC), summing to 23 min.", "r²SCAN+U single point, 6 runs (spin-polarised): from 31 s (32 atoms, 108 k-points) to 3.7 min (96 atoms, 18 k-points, cell with vacuum) on 16 vCPUs, summing to 8.7 min.", "r²SCAN+U single point with band energies (32 atoms, 72 k-points, bands at 1 k-point, spin-polarised): 21 s on 16 vCPUs (AMD EPYC).", "r²SCAN+U single point with band energies (32 atoms, 24 k-points, bands at 1 k-point, spin-polarised): 54 s on 4 vCPUs (Intel Xeon).", "HSE06 single point with band energies (32 atoms, 24 k-points, bands at 6 k-points, spin-polarised): 2.2 min on 16 vCPUs (AMD EPYC).", "Together these used 15 vCPU-hours.", "These runs were for 3 cuts of its faces together."]}}